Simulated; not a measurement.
{"formula": "Cs2Ni3RhF12", "space_group": "R-3m", "property": "a calculation that gave no result", "of": {"calculation": "magnetocrystalline anisotropy", "settings": {"functional": "r2SCAN", "self-consistent": false}}, "method": {"name": "magnetocrystalline anisotropy, for the crystal as relaxed in r²SCAN+U (U = 2.4 eV on Ni)", "program": "dft"}, "notes": ["The remaining notes are on the crystal's structure and ground state.", "r²SCAN+U can choose the wrong magnetic order, or give one to a crystal that really has none."], "caution": "The crystal's structure or ground state is in some doubt; see the notes after the results.", "structure": {"cell": {"a": 7.232, "c": 18.208}, "sites": [["Cs", "6c", 0, 0, 0.3837], ["Ni", "9d", 0.5, 0, 0.5], ["Rh", "3a", 0, 0, 0], ["F", "18h", 0.1295, 0.8705, 0.1878], ["F", "18h", 0.1313, 0.8687, 0.9425]], "relaxed_in": "r²SCAN+U (U = 2.4 eV on Ni)", "starting_structure": "a calculated one from the Alexandria database"}, "ground_state": {"method": "r²SCAN+U", "program": "dft", "energy_above_hull_meV_per_atom": 29, "magnetic_order": "ferromagnetic"}, "notes_on_the_results": {"notes": ["The anisotropy is not settled, since the spins' response to spin–orbit coupling comes out unstable. An unstable response may be the method's fault, or the calculated collinear order may be no minimum.", "The remaining notes are on the crystal's structure and ground state.", "The ground state's Fermi level lies about 0.4 eV below a gap of about 2.1 eV, with 1 hole between them for every 18 atoms.", "The crystal comes out as a metal with its U, which suits insulators: a U favours moments, and an order of charges or orbitals that would open a gap can be missed."]}, "run_times": {"this_calculation": ["r²SCAN single point with force-theorem magnetic anisotropy, stopped by an error, 3 runs (18 atoms, 5×5×5 k-mesh, spin-polarised): 41 s to 2.2 min each on 16 vCPUs (Intel Xeon), summing to 4.0 min."]}}